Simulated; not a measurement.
{"formula": "Si3N4", "space_group": "P31c", "property": "a dopant's or impurity's charge states, levels and formation energy", "of": {"defect": "interstitial Ta"}, "series": ["Guests between the atoms in Si3N4 (P31c)", "Ta between the atoms in different crystals"], "results": {"r²SCAN": {"method": {"name": "r²SCAN supercell at one k-point, searched from several starting structures in PBEsol, with more supplied afterwards, corrected for its size, and set against HSE06's band edges, with the energies of the states that are stable or nearly so from a larger supercell of 168 atoms", "program": "VASP 6.6.1 for the supercells and the alignment of the band edges, and our DFT code for the host's permittivities, gap in HSE06 and competing phases, with our own scripts for the search, the relaxations and the size correction", "known_error": "As it's run here, against 10 measured levels of interstitials (all in Si or Ge), this method was 0.08 eV off on average, or 7% of the gap (18% at worst), where guessing mid-gap is 27% off. Any that it didn't find in the gap (2) count as at its edge. That passed our mark. As it's run here, against 33 measured levels of 4d and 5d metals on a site (21 in Si or Ge), this method was 0.18 eV off on average, or 14% of the gap (35% at worst), and mostly too high, where guessing mid-gap is 26% off. Any that it didn't find in the gap (5) count as at its edge. That passed our mark. The tests of the method as it's run here weren't blind: the calculation, and our rules for which values count, were refined after results on those cases had been seen, though nothing was fitted to them. Formation energies were checked only for 8 interstitial 3d metals in Si, and were 0.43 eV (16%) from measured ones on average, and mostly too low.", "formation_energies": "They are VASP's, all lowered by 0.03 eV, which is our DFT code's difference from it on single points at a charge of +1, each with its own elements. That is because VASP's PAW files here are lighter. At a charge of −4 the shifted energy still lies about 0.15 eV above our DFT code's."}, "values": {"host_band_gap_in_HSE06_eV": 6.13, "stable_charges": [4, 3, 2, 1, -1, -2, -3, -4], "transition_levels": [{"charges": "+4/+3", "above_valence_band_eV": 0.03, "below_conduction_band_eV": 6.1}, {"charges": "+3/+2", "above_valence_band_eV": 2.18, "below_conduction_band_eV": 3.95}, {"charges": "+2/+1", "above_valence_band_eV": 2.79, "below_conduction_band_eV": 3.35}, {"charges": "+1/-1", "above_valence_band_eV": 4.5, "below_conduction_band_eV": 1.64}, {"charges": "-1/-2", "above_valence_band_eV": 4.53, "below_conduction_band_eV": 1.6}, {"charges": "-2/-3", "above_valence_band_eV": 5.25, "below_conduction_band_eV": 0.88}, {"charges": "-3/-4", "above_valence_band_eV": 5.55, "below_conduction_band_eV": 0.58}], "formation_energy_with_fermi_level_at_valence_band_top_eV": {"+5": -1.06, "+4": -1.64, "+3": -1.61, "+2": 0.57, "+1": 3.35, "0": 8.25, "-1": 12.35, "-2": 16.88, "-3": 22.13, "-4": 27.68, "-5": 33.88}, "formation_energy_with_fermi_level_in_mid_gap_eV": 6.42, "growth_for_these_energies": {"favours_the_defect": "most", "chemical_potentials_from_elements_at_0_K_eV": {"Ta": -0.8}, "in_equilibrium_with": ["solid Ta₅Si₃ from the Materials Project", "solid TaN from the Materials Project"]}, "unpaired_electrons": {"+4": 1, "+3": 2, "+2": 1, "+1": 0, "-1": 0, "-2": 1, "-3": 0, "-4": 1}, "capture_of_a_carrier": {"charge_before": 2, "captures": "electron", "zero_phonon_line_eV": 3.35, "relaxation_energy_eV": 0.53, "mean_phonon_energy_meV": 82, "huang_rhys_factor": 6.5, "classical_barrier_to_nonradiative_capture_eV": 3.77, "emission_peak_if_radiative_eV": 2.82, "emission_width_at_300_K_eV": 0.51}, "further_charges_may_be_stable": true}, "bader_charges": {"method": "Bader's partition of r²SCAN's density in our DFT code, on VASP's structures and spins, in units of e. They are usually much smaller than formal charges.", "by_the_cell's_charge": {"+4": {"guest": 2.32, "nearest_neighbours": [{"element": "N", "count": 7, "mean_charge": -2.3, "in_the_perfect_crystal": -2.41}]}, "+3": {"guest": 1.93, "nearest_neighbours": [{"element": "N", "count": 8, "mean_charge": -2.34, "in_the_perfect_crystal": -2.41}]}, "+2": {"guest": 1.49, "nearest_neighbours": [{"element": "N", "count": 8, "mean_charge": -2.38, "in_the_perfect_crystal": -2.41}]}, "+1": {"guest": 1.08, "nearest_neighbours": [{"element": "Si", "count": 6, "mean_charge": 3.19, "in_the_perfect_crystal": 3.21}, {"element": "N", "count": 8, "mean_charge": -2.41, "in_the_perfect_crystal": -2.41}]}, "−1": {"guest": 1.89, "nearest_neighbours": [{"element": "Si", "count": 1, "mean_charge": 0.07, "in_the_perfect_crystal": 3.21}, {"element": "N", "count": 4, "mean_charge": -2.25, "in_the_perfect_crystal": -2.41}]}, "−2": {"guest": 2.05, "nearest_neighbours": [{"element": "N", "count": 4, "mean_charge": -2.23, "in_the_perfect_crystal": -2.41}]}, "−3": {"guest": 1.84, "nearest_neighbours": [{"element": "Si", "count": 1, "mean_charge": -0.55, "in_the_perfect_crystal": 3.21}, {"element": "N", "count": 4, "mean_charge": -2.27, "in_the_perfect_crystal": -2.41}]}, "−4": {"guest": 1.65, "nearest_neighbours": [{"element": "Si", "count": 1, "mean_charge": -0.63, "in_the_perfect_crystal": 3.21}, {"element": "N", "count": 4, "mean_charge": -2.3, "in_the_perfect_crystal": -2.41}]}}}, "second_code": {"method": "Our DFT code repeated the stable states in r²SCAN as single points on VASP's structures and spins, with its own PAW files and its own energies of the elements. It then searched each for a lower electronic state, with the spin free and the atoms held. The structures, the band edges, any change in a larger supercell and any hydrogen-like estimate are taken from the first calculation, so those aren't checked.", "levels_above_valence_band": {"(+4/+3)": {"VASP_eV": 0.03, "dft_eV": 0.08, "difference_as_percent_of_the_gap": 0.9}, "(+3/+2)": {"VASP_eV": 2.18, "dft_eV": 2.22, "difference_as_percent_of_the_gap": 0.7}, "(+2/+1)": {"VASP_eV": 2.79, "dft_eV": 2.81, "difference_as_percent_of_the_gap": 0.4}, "(+1/−1)": {"VASP_eV": 4.5, "dft_eV": 4.45, "difference_as_percent_of_the_gap": -0.7}, "(−1/−2)": {"VASP_eV": 4.53, "dft_eV": 4.52, "difference_as_percent_of_the_gap": -0.2}, "(−2/−3)": {"VASP_eV": 5.25, "dft_eV": 5.24, "difference_as_percent_of_the_gap": -0.2}, "(−3/−4)": {"VASP_eV": 5.55, "dft_eV": 5.52, "difference_as_percent_of_the_gap": -0.5}}, "formation_energy_from_the_elements_in_mid_gap": {"VASP_eV": 5.64, "dft_eV": 5.62, "difference_as_percent": -0.5}, "search_by_charge": {"+4": "It found no state more than 0.05 eV lower.", "+3": "It found no state more than 0.05 eV lower.", "+2": "It found no state more than 0.05 eV lower.", "+1": "It found no state more than 0.05 eV lower.", "−1": "It found no state more than 0.05 eV lower.", "−2": "It found no state more than 0.05 eV lower.", "−3": "It found no state more than 0.05 eV lower.", "−4": "It found no state more than 0.05 eV lower."}}, "g0w0": {"method": "Our DFT code ran G₀W₀ from r²SCAN, without spin–orbit coupling, on the host's own cell, with a k-mesh of 3×2×2, and on the defect's closed shells, with the supercell's 84 sites and one k-point. A closed shell's quasiparticle gives the level with the atoms held, and our own code corrects that for the cell's size, taking its charge as a point. VASP's energy of the relaxation that follows is added where an electron leaves, and subtracted where one arrives. A level that takes several electrons at once is the mean of its steps. These levels weren't converged in the cell's size or checked against measurements, and a d or f level can depend strongly on the functional from which G₀W₀ starts.", "host's_gap_eV": 6.94, "levels": {"(+2/+1)": {"r²SCAN's_level_as_percent_of_HSE06's_gap": 45, "G₀W₀'s_level_above_its_valence_band_eV": 3.05, "as_percent_of_its_gap": 44, "steps": [{"from_charge": 1, "to_charge": 2, "G₀W₀'s_level_with_the_atoms_held_eV": 2.39, "r²SCAN's_relaxation_energy_eV": 0.66}]}, "(+1/−1)": {"r²SCAN's_level_as_percent_of_HSE06's_gap": 73, "G₀W₀'s_level_above_its_valence_band_eV": 4.78, "as_percent_of_its_gap": 69, "steps": [{"from_charge": 1, "to_charge": 0, "G₀W₀'s_level_with_the_atoms_held_eV": 6.2, "r²SCAN's_relaxation_energy_eV": 1.02, "change_in_a_larger_supercell_eV": 0.06}, {"from_charge": -1, "to_charge": 0, "G₀W₀'s_level_with_the_atoms_held_eV": 3.43, "r²SCAN's_relaxation_energy_eV": 0.92, "change_in_a_larger_supercell_eV": -0.02, "doubt": "The guest has a host atom's site at a charge of −1 but not at 0, so this relaxation energy includes that rearrangement."}]}, "(−1/−2)": {"r²SCAN's_level_as_percent_of_HSE06's_gap": 74, "G₀W₀'s_level_above_its_valence_band_eV": 4.85, "as_percent_of_its_gap": 70, "steps": [{"from_charge": -1, "to_charge": -2, "G₀W₀'s_level_with_the_atoms_held_eV": 6.19, "r²SCAN's_relaxation_energy_eV": 1.49, "change_in_a_larger_supercell_eV": 0.16}]}, "(−2/−3)": {"r²SCAN's_level_as_percent_of_HSE06's_gap": 86, "G₀W₀'s_level_above_its_valence_band_eV": 5.57, "as_percent_of_its_gap": 80, "steps": [{"from_charge": -3, "to_charge": -2, "G₀W₀'s_level_with_the_atoms_held_eV": 4.17, "r²SCAN's_relaxation_energy_eV": 1.45, "change_in_a_larger_supercell_eV": -0.05}]}, "(−3/−4)": {"r²SCAN's_level_as_percent_of_HSE06's_gap": 91, "G₀W₀'s_level_above_its_valence_band_eV": 5.97, "as_percent_of_its_gap": 86, "steps": [{"from_charge": -3, "to_charge": -4, "G₀W₀'s_level_with_the_atoms_held_eV": 6.54, "r²SCAN's_relaxation_energy_eV": 0.57}]}}}}, "HSE06": {"method": {"name": "HSE06 supercell at one k-point, with the atoms relaxed from where r²SCAN left them after a search in PBEsol, and from the structures that were supplied afterwards, and corrected for its size, with r²SCAN's changes of energy in a larger supercell of 168 atoms", "program": "Our DFT code, after the semilocal runs in VASP 6.6.1, with our own scripts for the search, the relaxations and the size correction", "known_error": "As it's run here, against 9 measured levels of interstitials (all in Si or Ge), this method was 0.13 eV off on average, or 12% of the gap (28% at worst), where guessing mid-gap is 26% off. Any that it didn't find in the gap (2) count as at its edge. That missed our pass mark, since it lacked over a fifth of the levels. It gave no value for 1 more. As it's run here, against 33 measured levels of 4d and 5d metals on a site (21 in Si or Ge), this method was 0.12 eV off on average, or 10% of the gap (32% at worst), and mostly too high, where guessing mid-gap is 26% off. Any that it didn't find in the gap (6) count as at its edge. That passed our mark. The tests of the method as it's run here weren't blind: the calculation, and our rules for which values count, were refined after results on those cases had been seen, though nothing was fitted to them."}, "values": {"host_band_gap_eV": 6.13, "stable_charges": [3, 2, 1, -2, -3, -4, -5], "further_charges_may_be_stable": true, "transition_levels": [{"charges": "+3/+2", "above_valence_band_eV": 2.04, "below_conduction_band_eV": 4.09}, {"charges": "+2/+1", "above_valence_band_eV": 2.73, "below_conduction_band_eV": 3.4}, {"charges": "+1/-2", "above_valence_band_eV": 4.45, "below_conduction_band_eV": 1.68}, {"charges": "-2/-3", "above_valence_band_eV": 5.17, "below_conduction_band_eV": 0.96}, {"charges": "-3/-4", "above_valence_band_eV": 5.45, "below_conduction_band_eV": 0.69}, {"charges": "-4/-5", "above_valence_band_eV": 6.07, "below_conduction_band_eV": 0.07}], "capture_of_a_carrier": {"charge_before": 2, "captures": "electron", "zero_phonon_line_eV": 3.4, "relaxation_energy_eV": 0.56, "mean_phonon_energy_meV": 84, "huang_rhys_factor": 6.7, "classical_barrier_to_nonradiative_capture_eV": 3.57, "emission_peak_if_radiative_eV": 2.84, "emission_width_at_300_K_eV": 0.53}}}, "DD-RSH-CAM": {"method": {"name": "DD-RSH-CAM supercell at one k-point, with the atoms relaxed from where r²SCAN left them after a search in PBEsol, and from the structures that were supplied afterwards, and corrected for its size, with r²SCAN's changes of energy in a larger supercell of 168 atoms", "program": "Our DFT code, after the semilocal runs in VASP 6.6.1, with our own scripts for the search, the relaxations and the size correction", "known_error": "As it's run here, against 9 measured levels of interstitials (all in Si or Ge), this method was 0.23 eV off on average, or 20% of the gap (54% at worst), and mostly too high, where guessing mid-gap is 26% off. Any that it didn't find in the gap (2) count as at its edge. That missed our pass mark, since it lacked over a fifth of the levels. It gave no value for 1 more. As it's run here, against 31 measured levels of 4d and 5d metals on a site (21 in Si or Ge), this method was 0.17 eV off on average, or 13% of the gap (32% at worst), and mostly too high, where guessing mid-gap is 25% off. Any that it didn't find in the gap (6) count as at its edge. That passed our mark. It gave no value for 2 more. The tests of the method as it's run here weren't blind: the calculation, and our rules for which values count, were refined after results on those cases had been seen, though nothing was fitted to them."}, "values": {"host_band_gap_eV": 7.26, "stable_charges": [4, 3, 2, 1, -2, -3, -4, -5], "further_charges_may_be_stable": true, "transition_levels": [{"charges": "+4/+3", "above_valence_band_eV": 0.37, "below_conduction_band_eV": 6.89}, {"charges": "+3/+2", "above_valence_band_eV": 2.71, "below_conduction_band_eV": 4.55}, {"charges": "+2/+1", "above_valence_band_eV": 3.42, "below_conduction_band_eV": 3.84}, {"charges": "+1/-2", "above_valence_band_eV": 5.17, "below_conduction_band_eV": 2.09}, {"charges": "-2/-3", "above_valence_band_eV": 6.03, "below_conduction_band_eV": 1.23}, {"charges": "-3/-4", "above_valence_band_eV": 6.09, "below_conduction_band_eV": 1.17}, {"charges": "-4/-5", "above_valence_band_eV": 6.85, "below_conduction_band_eV": 0.42}], "capture_of_a_carrier": {"charge_before": 2, "captures": "electron", "zero_phonon_line_eV": 3.84, "relaxation_energy_eV": 0.58, "mean_phonon_energy_meV": 86, "huang_rhys_factor": 6.7, "classical_barrier_to_nonradiative_capture_eV": 4.6, "emission_peak_if_radiative_eV": 3.26, "emission_width_at_300_K_eV": 0.54}}}}, "agreement": "The functionals r²SCAN, HSE06 and DD-RSH-CAM agree that this defect can turn positive (a donor level) or negative (an acceptor level), but not on its charges: in r²SCAN it is stable at a charge of +4, +3, +2, +1, −1, −2, −3 and −4; in HSE06 at +3, +2, +1, −2, −3, −4 and −5; in DD-RSH-CAM at +4, +3, +2, +1, −2, −3, −4 and −5. A level counts here however deep it is, and needn't dope the crystal. Further charges may be stable in each. Of the levels that can be compared, (−3/−4) differs most: r²SCAN, HSE06 and DD-RSH-CAM put it 91%, 89% and 84% of the way up their gaps, and differ by 7% of the gap. These results aren't independent: they share the structures that were supplied, the hybrids otherwise start from r²SCAN's structures and spins, or from each other's, and try no other charge, and r²SCAN takes HSE06's band edges.", "formation_energy_from_the_elements_in_mid_gap": {"about": "The guest comes from its element at 0 K, and any atom that it replaces returns to its own, so no compound limits their chemical potentials. The Fermi level is in the middle of HSE06's gap, and each method has its own lowest charge there. The elements have r²SCAN's structures and magnetic orders in each method, but for weak moments and moves worth under 0.05 eV, and any change that r²SCAN found in a larger supercell is added in each. Unless it's noted otherwise, the r²SCAN and rev-vdW-DF2 values are VASP's, shifted by our DFT code's difference from it on single points in r²SCAN. The HSE06 value comes from the same code and supercells as its levels, with no dispersion forces. The rev-vdW-DF2 value comes from single points in VASP on r²SCAN's structures and spins, at each charge within 0.5 eV of the lowest in r²SCAN. HSE06's and rev-vdW-DF2's formation energies haven't been checked against measurements. HSE06's value rests on elemental Ta, and a hybrid is poorly suited to a metal with partly filled d bands.", "r²SCAN": {"program": "VASP, shifted towards our DFT code", "charge": 1, "energy_eV": 5.62}, "HSE06": {"program": "our DFT code", "charge": 1, "energy_eV": 5.41, "by_charge_with_fermi_level_at_valence_band_top_eV": {"+3": -2.42, "+2": -0.38, "+1": 2.35, "−2": 15.71, "−3": 20.88, "−4": 26.32, "−5": 32.39}}, "rev-vdW-DF2": {"program": "VASP, shifted towards our DFT code", "charge": 1, "energy_eV": 5.3}, "agreement": {"on_the_sign": "they agree", "spread_eV": 0.32, "spread_as_percent_of_the_mean_size": 6}}, "explaining_quantities": {"about": "These are for the first supercell, and the charges that came out stable, except those whose energy is only an estimate. Each functional relaxes from the last one's structure, and stops once it's predicted to gain under 8 meV more (16 in r²SCAN, after its first step), so distances may be a few hundredths of an Å off its own minimum, or still the last one's. One k-point can split bonds that should be equal, by as much as 6% for a soft centre in a narrow gap, and so a splitting of that size doesn't show a real distortion. A guest's move off its site may be false too. Orbitals are Kohn–Sham ones at the supercell's one k-point, which misses the band edges, and count from that functional's own valence-band top with no correction for the cell's charge, so they aren't transition levels. The nearest atoms needn't all be bonded.", "host_band_edges_on_r²SCAN's_structure_with_the_mean_potentials_aligned": {"r²SCAN": {"valence_band_top_eV": 0.0, "conduction_band_bottom_eV": 5.33}, "HSE06": {"valence_band_top_eV": -0.71, "conduction_band_bottom_eV": 5.42}}, "host_static_permittivity_in_r²SCAN_principal_values": [7.6, 7.8, 7.8], "r²SCAN": {"moments_and_shares": "within VASP's atomic spheres", "by_charge": {"+4": {"nearest_atoms_Å": {"N": [2.21, 2.31, 2.39, 2.41, 2.41, 2.45, 2.6]}, "largest_move_of_a_host_atom_Å": 0.23, "the_cell's_moment_μB": 1, "moment_on_the_guest_μB": 0.76, "highest_filled_orbital": {"eV": 0.36, "percent_on_the_guest": 80}, "lowest_empty_orbital": {"eV": 1.14, "percent_on_the_guest": 82}}, "+3": {"nearest_atoms_Å": {"N": [2.35, 2.35, 2.35, 2.4, 2.56, 2.56, 2.56, 2.86], "Si": [2.9, 2.91, 2.91]}, "largest_move_of_a_host_atom_Å": 0.24, "the_cell's_moment_μB": 2, "moment_on_the_guest_μB": 1.4, "highest_filled_orbital": {"eV": 0.63, "percent_on_the_guest": 83}, "lowest_empty_orbital": {"eV": 2.85, "percent_on_the_guest": 84}}, "+2": {"nearest_atoms_Å": {"N": [2.34, 2.35, 2.37, 2.55, 2.58, 2.64, 2.65, 2.65], "Si": [2.88, 2.88, 2.92, 2.92]}, "largest_move_of_a_host_atom_Å": 0.24, "the_cell's_moment_μB": 1, "moment_on_the_guest_μB": 0.66, "highest_filled_orbital": {"eV": 2.2, "percent_on_the_guest": 84}, "lowest_empty_orbital": {"eV": 2.93, "percent_on_the_guest": 83}}, "+1": {"nearest_atoms_Å": {"N": [2.38, 2.38, 2.38, 2.5, 2.66, 2.66, 2.66, 2.75], "Si": [2.88, 2.89, 2.89, 2.89]}, "largest_move_of_a_host_atom_Å": 0.21, "the_cell's_moment_μB": 0, "highest_filled_orbital": {"eV": 2.4, "percent_on_the_guest": 81}, "lowest_empty_orbital": {"eV": 5.09, "percent_on_the_guest": 64}}, "-1": {"nearest_atoms_Å": {"N": [2.0, 2.0, 2.04, 2.19], "Si": [2.32]}, "largest_move_of_a_host_atom_Å": 2.4, "the_cell's_moment_μB": 0, "highest_filled_orbital": {"eV": 2.65, "percent_on_the_guest": 43}, "lowest_empty_orbital": {"eV": 4.22, "percent_on_the_guest": 62}}, "-2": {"nearest_atoms_Å": {"N": [1.95, 2.01, 2.05, 2.1]}, "largest_move_of_a_host_atom_Å": 2.83, "the_cell's_moment_μB": 1, "moment_on_the_guest_μB": 0.52, "highest_filled_orbital": {"eV": 2.71, "percent_on_the_guest": 69}, "lowest_empty_orbital": {"eV": 4.02, "percent_on_the_guest": 64}}, "-3": {"nearest_atoms_Å": {"N": [2.09, 2.12, 2.13, 2.14], "Si": [2.31]}, "largest_move_of_a_host_atom_Å": 2.54, "the_cell's_moment_μB": 0, "highest_filled_orbital": {"eV": 2.46, "percent_on_the_guest": 38}, "lowest_empty_orbital": {"eV": 3.7, "percent_on_the_guest": 56}}, "-4": {"nearest_atoms_Å": {"N": [2.11, 2.13, 2.13, 2.2, 2.63], "Si": [2.33, 2.58]}, "largest_move_of_a_host_atom_Å": 2.56, "the_cell's_moment_μB": 1, "moment_on_the_guest_μB": 0.43, "highest_filled_orbital": {"eV": 3.08, "percent_on_the_guest": 51}, "lowest_empty_orbital": {"eV": 4.05, "percent_on_the_guest": 54}}}}, "HSE06": {"moments_and_shares": "Hirshfeld's and Voronoi's, in our DFT code", "by_charge": {"+3": {"nearest_atoms_Å": {"N": [2.32, 2.32, 2.33, 2.4, 2.55, 2.55, 2.55, 2.82]}, "largest_move_of_a_host_atom_Å": 0.26, "the_cell's_moment_μB": 2, "moment_on_the_guest_μB": 1.5, "highest_filled_orbital": {"eV": 0.78, "percent_on_the_guest": 65}, "lowest_empty_orbital": {"eV": 3.85, "percent_on_the_guest": 56}}, "+2": {"nearest_atoms_Å": {"N": [2.32, 2.33, 2.35, 2.53, 2.58, 2.63, 2.64, 2.65], "Si": [2.88, 2.89]}, "largest_move_of_a_host_atom_Å": 0.25, "the_cell's_moment_μB": 1, "moment_on_the_guest_μB": 0.72, "highest_filled_orbital": {"eV": 2.43, "percent_on_the_guest": 59}, "lowest_empty_orbital": {"eV": 4.0, "percent_on_the_guest": 53}}, "+1": {"nearest_atoms_Å": {"N": [2.36, 2.36, 2.36, 2.47, 2.65, 2.66, 2.66, 2.75], "Si": [2.88, 2.89, 2.89, 2.89]}, "largest_move_of_a_host_atom_Å": 0.23, "the_cell's_moment_μB": 0, "highest_filled_orbital": {"eV": 2.74, "percent_on_the_guest": 56}, "lowest_empty_orbital": {"eV": 6.05, "percent_on_the_guest": 22}}, "-2": {"nearest_atoms_Å": {"N": [1.95, 2.0, 2.04, 2.08]}, "largest_move_of_a_host_atom_Å": 2.85, "the_cell's_moment_μB": 1, "moment_on_the_guest_μB": 0.58, "highest_filled_orbital": {"eV": 2.97, "percent_on_the_guest": 46}, "lowest_empty_orbital": {"eV": 4.98, "percent_on_the_guest": 36}}, "-3": {"nearest_atoms_Å": {"N": [2.08, 2.1, 2.12, 2.13], "Si": [2.31]}, "largest_move_of_a_host_atom_Å": 2.54, "the_cell's_moment_μB": 0, "highest_filled_orbital": {"eV": 2.76, "percent_on_the_guest": 23}, "lowest_empty_orbital": {"eV": 4.61, "percent_on_the_guest": 29}}, "-4": {"nearest_atoms_Å": {"N": [2.1, 2.11, 2.12, 2.2, 2.6], "Si": [2.35, 2.6]}, "largest_move_of_a_host_atom_Å": 2.55, "the_cell's_moment_μB": 1, "moment_on_the_guest_μB": 0.49, "highest_filled_orbital": {"eV": 3.46, "percent_on_the_guest": 29}, "lowest_empty_orbital": {"eV": 4.92, "percent_on_the_guest": 28}}, "-5": {"nearest_atoms_Å": {"N": [2.07, 2.12, 2.14, 2.27, 2.58], "Si": [2.39, 2.49]}, "largest_move_of_a_host_atom_Å": 2.57, "the_cell's_moment_μB": 0, "highest_filled_orbital": {"eV": 3.67, "percent_on_the_guest": 26}, "lowest_empty_orbital": {"eV": 5.13, "percent_on_the_guest": 16}}}}, "DD-RSH-CAM": {"moments_and_shares": "Hirshfeld's and Voronoi's, in our DFT code", "by_charge": {"+4": {"nearest_atoms_Å": {"N": [2.2, 2.28, 2.36, 2.38, 2.4, 2.44, 2.6]}, "largest_move_of_a_host_atom_Å": 0.26, "the_cell's_moment_μB": 1, "moment_on_the_guest_μB": 0.8, "highest_filled_orbital": {"eV": 0.24, "percent_on_the_guest": 61}, "lowest_empty_orbital": {"eV": 3.28, "percent_on_the_guest": 64}}, "+3": {"nearest_atoms_Å": {"N": [2.32, 2.32, 2.32, 2.41, 2.56, 2.57, 2.57, 2.8]}, "largest_move_of_a_host_atom_Å": 0.26, "the_cell's_moment_μB": 2, "moment_on_the_guest_μB": 1.52, "highest_filled_orbital": {"eV": 0.66, "percent_on_the_guest": 65}, "lowest_empty_orbital": {"eV": 5.01, "percent_on_the_guest": 54}}, "+2": {"nearest_atoms_Å": {"N": [2.32, 2.32, 2.34, 2.52, 2.59, 2.65, 2.65, 2.66], "Si": [2.88, 2.89]}, "largest_move_of_a_host_atom_Å": 0.24, "the_cell's_moment_μB": 1, "moment_on_the_guest_μB": 0.73, "highest_filled_orbital": {"eV": 2.59, "percent_on_the_guest": 60}, "lowest_empty_orbital": {"eV": 5.17, "percent_on_the_guest": 51}}, "+1": {"nearest_atoms_Å": {"N": [2.36, 2.36, 2.36, 2.47, 2.66, 2.67, 2.67, 2.77], "Si": [2.89, 2.89, 2.89, 2.89]}, "largest_move_of_a_host_atom_Å": 0.22, "the_cell's_moment_μB": 0, "highest_filled_orbital": {"eV": 2.92, "percent_on_the_guest": 57}, "lowest_empty_orbital": {"eV": 7.21, "percent_on_the_guest": 17}}, "-2": {"nearest_atoms_Å": {"N": [1.95, 2.0, 2.04, 2.08]}, "largest_move_of_a_host_atom_Å": 2.85, "the_cell's_moment_μB": 1, "moment_on_the_guest_μB": 0.61, "highest_filled_orbital": {"eV": 3.1, "percent_on_the_guest": 47}, "lowest_empty_orbital": {"eV": 6.16, "percent_on_the_guest": 34}}, "-3": {"nearest_atoms_Å": {"N": [2.09, 2.11, 2.13, 2.15], "Si": [2.29]}, "largest_move_of_a_host_atom_Å": 2.53, "the_cell's_moment_μB": 0, "highest_filled_orbital": {"eV": 2.96, "percent_on_the_guest": 24}, "lowest_empty_orbital": {"eV": 5.74, "percent_on_the_guest": 29}}, "-4": {"nearest_atoms_Å": {"N": [2.1, 2.13, 2.14, 2.2, 2.57], "Si": [2.35]}, "largest_move_of_a_host_atom_Å": 2.56, "the_cell's_moment_μB": 1, "moment_on_the_guest_μB": 0.57, "highest_filled_orbital": {"eV": 3.65, "percent_on_the_guest": 28}, "lowest_empty_orbital": {"eV": 6.08, "percent_on_the_guest": 29}}, "-5": {"nearest_atoms_Å": {"N": [2.09, 2.13, 2.15, 2.28, 2.55], "Si": [2.38, 2.5]}, "largest_move_of_a_host_atom_Å": 2.57, "the_cell's_moment_μB": 0, "highest_filled_orbital": {"eV": 3.98, "percent_on_the_guest": 26}, "lowest_empty_orbital": {"eV": 6.22, "percent_on_the_guest": 15}}}}}, "structure": {"host": {"relaxed_in": "r²SCAN", "relaxed_by": "our DFT code", "cell": {"a": 7.753, "c": 5.62}, "sites": [["Si", "6c", 0.082, 0.5124, 0], ["Si", "6c", 0.0863, 0.8328, 0.2922], ["N", "2a", 0, 0, 0.2929], ["N", "2b", "1/3", "2/3", 0.9444], ["N", "6c", 0.0034, 0.6852, 0.0387], ["N", "6c", 0.0456, 0.3902, 0.2727]], "starting_structure": "a calculated one from the Materials Project"}, "defect_in_r²SCAN": {"supercell_vectors_Å": [[3.876, -6.714, 5.62], [-7.753, 0.0, 5.62], [-3.876, -6.714, -5.62]], "the_16_nearest_atoms_from_the_guest_by_charge_Å": {"+4": [["N", 0.05, 0.1, 2.21], ["N", -1.02, -1.61, -1.3], ["N", 2.02, 0.04, -1.28], ["N", -0.87, 1.84, -1.28], ["N", 1.21, -2.08, 0.17], ["N", -2.43, 0.18, 0.17], ["N", 1.37, 2.2, 0.17], ["Si", -2.35, -1.58, -0.09], ["Si", 2.68, -1.1, -0.06], ["N", -1.57, -2.03, 1.41], ["Si", -0.21, 2.97, -0.06], ["Si", 0.41, -2.71, -1.29], ["Si", -2.55, 1.19, -1.29], ["N", 2.78, -0.28, 1.46], ["Si", 2.29, 1.81, -1.28], ["N", -0.99, 2.66, 1.46]], "+3": [["N", -1.1, -1.77, -1.07], ["N", -0.98, 1.84, -1.07], ["N", 2.09, -0.07, -1.07], ["N", 0.0, 0.0, 2.4], ["N", -2.53, 0.08, 0.38], ["N", 1.2, -2.23, 0.38], ["N", 1.34, 2.15, 0.38], ["N", 0.0, 0.0, -2.86], ["Si", -2.37, -1.67, 0.17], ["Si", -0.26, 2.89, 0.17], ["Si", 2.64, -1.22, 0.17], ["Si", -2.61, 1.1, -1.05], ["Si", 0.35, -2.81, -1.05], ["Si", 2.27, 1.71, -1.05], ["Si", -1.39, -1.04, -2.7], ["Si", -0.2, 1.73, -2.69]], "+2": [["N", 2.16, -0.03, -0.9], ["N", -1.19, -1.81, -0.9], ["N", -1.03, 1.94, -0.9], ["N", -0.02, 0.03, -2.55], ["N", 1.19, -2.22, 0.57], ["N", -0.01, 0.04, 2.64], ["N", -2.59, 0.12, 0.56], ["N", 1.36, 2.21, 0.56], ["Si", 2.6, -1.17, 0.38], ["Si", 0.33, -2.74, -0.85], ["Si", -2.39, -1.62, 0.36], ["Si", -0.27, 2.88, 0.37], ["Si", -2.61, 1.14, -0.86], ["Si", 2.26, 1.74, -0.85], ["Si", 1.59, -0.66, -2.46], ["Si", -1.42, -1.02, -2.47]], "+1": [["N", -1.19, -1.88, -0.85], ["N", 2.22, -0.09, -0.85], ["N", -1.03, 1.97, -0.85], ["N", 0.0, 0.0, -2.5], ["N", 1.21, -2.28, 0.64], ["N", -2.58, 0.09, 0.64], ["N", 1.37, 2.19, 0.64], ["N", 0.0, 0.0, 2.75], ["Si", -2.33, -1.64, 0.44], ["Si", 2.59, -1.2, 0.44], ["Si", 0.34, -2.76, -0.78], ["Si", -0.25, 2.84, 0.44], ["Si", -2.56, 1.09, -0.78], ["Si", 2.23, 1.67, -0.78], ["Si", -1.41, -1.04, -2.38], ["Si", 1.61, -0.7, -2.38]], "-1": [["N", 0.99, -0.53, -1.65], ["N", 0.51, -0.7, 1.8], ["N", -1.95, -0.51, -0.3], ["N", -0.7, 2.06, 0.18], ["Si", 1.27, 1.91, 0.36], ["N", -0.36, -2.65, 0.17], ["Si", 0.68, 0.69, 2.73], ["Si", 0.45, -2.35, 1.7], ["Si", -2.06, -2.19, 0.0], ["Si", 0.72, 0.62, -2.87], ["Si", 2.49, -1.2, -1.3], ["N", -0.61, 1.74, -2.62], ["Si", -0.62, 2.87, -1.31], ["Si", -1.57, 2.32, 1.64], ["Si", -3.25, 0.52, 0.0], ["N", 3.27, -0.69, 0.17]], "-2": [["N", 0.99, -0.64, -1.56], ["N", 0.43, -0.79, 1.79], ["N", -0.97, 1.79, 0.19], ["N", -1.96, -0.71, -0.28], ["Si", 1.97, 1.54, 0.56], ["N", -0.4, -2.88, 0.23], ["Si", 0.71, 0.46, -2.84], ["Si", 0.63, 0.48, 2.88], ["Si", -0.64, 2.67, -1.19], ["Si", 0.4, -2.48, 1.73], ["N", -0.63, 1.56, -2.56], ["Si", 2.46, -1.44, -1.25], ["Si", -2.07, -2.37, 0.04], ["Si", -1.64, 2.12, 1.68], ["Si", -3.23, 0.35, 0.04], ["N", 3.31, -1.1, 0.18]], "-3": [["N", 0.37, -0.37, 2.02], ["N", 1.47, 1.52, -0.16], ["N", -1.2, 1.71, 0.4], ["N", 0.32, -1.0, -1.86], ["Si", -1.92, -1.24, 0.29], ["N", 2.45, -0.9, 0.42], ["Si", -0.25, -2.47, -0.92], ["Si", -0.94, -0.23, -2.72], ["Si", 1.71, -1.37, 1.95], ["Si", 2.93, 0.8, 0.22], ["Si", -2.17, 1.95, -0.93], ["N", -1.29, 1.47, -2.39], ["Si", -0.87, -0.14, 3.12], ["Si", 1.15, 3.12, 0.25], ["Si", -1.17, 2.55, 1.86], ["Si", 2.7, -1.96, -0.93]], "-4": [["N", 0.3, -0.99, -1.83], ["N", 1.43, 1.57, -0.13], ["N", 0.33, -0.26, 2.09], ["N", -1.25, 1.75, 0.48], ["Si", -2.01, -1.16, 0.24], ["Si", -0.31, -2.42, -0.83], ["N", 2.45, -0.84, 0.46], ["Si", -0.98, -0.17, -2.62], ["Si", 1.63, -1.3, 1.96], ["Si", 2.89, 0.85, 0.26], ["Si", -2.19, 1.99, -0.87], ["N", -1.36, 1.54, -2.36], ["Si", -0.91, -0.06, 3.17], ["Si", 1.1, 3.16, 0.29], ["Si", 2.66, -1.91, -0.89], ["Si", -1.21, 2.61, 1.91]]}}}, "notes": {"on all the methods": ["Charges from +5 to −5 were calculated, in a supercell of 84 atoms whose images lie 9.6 Å apart. There, at one mean-value k-point, away from Γ, VASP relaxed 188 defect structures with PBEsol, and then, with r²SCAN, the best at each charge that the defect held. A relaxation stops, often at its first step in the second functional, once it is predicted to gain under 4 meV more in the first or 8 meV in the second (16 after its first step), and that gain is counted. One that runs out of steps may have up to 50 meV left. The size correction (after Kumagai and Oba) uses a static permittivity of 7.6 to 7.8 by axis. Of the structures in PBEsol, 112 began from random places, at charges of +4, +3, +2, +1, 0, −1, −2, −3, −4 and −5. Where PBEsol left other forms near the best there, the lowest few were relaxed in r²SCAN too. Last, seven in PBEsol began from the best structure of a nearby charge. That stage, with its finds carried to nearby charges, lowered the first supercell's own state by 0.15 eV at −2 and 0.17 eV at −3. Since the first supercell's size can decide between close structures, four more of them, at charges of −3, −4 and −5, were relaxed in r²SCAN in a larger one too. For the charge −3 such a structure lies 0.27 eV (4% of HSE06's gap) below the earlier choice there, and 0.11 eV above it in the first supercell. It takes that one's place in both cells. For the charge −5 such a structure lies 0.34 eV (6% of HSE06's gap) below the earlier choice there, and 0.28 eV below it in the first supercell. It takes that one's place in both cells. Unless it was supplied later, a structure that was replaced didn't go on to the hybrids, in which it could be the lower. After all that, five more structures were supplied, since other runs of ours suggested a lower state or a further stable charge. At −1, −2, −3, −4 and −5 there were five that we had reached by relaxations, at this charge or others, from a starting structure with the guest in a host atom's place and that atom beside it. Each was relaxed in r²SCAN in the first supercell and, if it was sound there, in the larger one, which decides. That lowered r²SCAN's own state by 0.43 eV at −1, 1.06 eV at −2, 1.45 eV at −3, 2.69 eV at −4 and 2.06 eV at −5. Each form that we had reached so was also tried in PBEsol at any nearby charge where it seemed promising, and only the best were supplied.", "But for what was supplied, only its likeliest places and some random ones were calculated, so a lower one may have been missed.", "A guest that takes a host atom's site, and leaves that atom between the others, can count as this defect too, but the search often misses such forms. The values aren't compared with those of the two as separate defects, which may cost less.", "Only the nearest neighbours are listed, so longer bonds may be left out.", "Every value leaves out spin–orbit coupling, which in r²SCAN hardly changes the host's gap. It is strong in the 5d shell of Ta, so any level or spin that involves that shell is less sure.", "The host was relaxed with its symmetry kept. On a coarser k-mesh that both codes took, VASP's gap with the supercell's PAW files differs from our DFT code's in HSE06 by +0.006 eV (+0.1%), and in DD-RSH-CAM by +0.043 eV (+0.6%). The conduction-band bottom is set by our DFT code's gap, so depths below it from VASP's cells would change by as much against VASP's own.", "DD-RSH-CAM's share of exact exchange comes from the electronic permittivity in r²SCAN, and wasn't made self-consistent. Fitted to the screening in the random-phase approximation on r²SCAN's bands, its inverse range is 1.46 Å⁻¹.", "The search can still miss a lower structure. In 91 settled defects of a random sample, twelve further random starting structures at each charge that they held lowered the least energy at some Fermi level by over 0.1 eV in 11, in r²SCAN's first supercell. The median of those falls was 0.4 eV (17% of the gap), and the largest 1.9 eV. Counting unstable charges too, 27 of 424 states fell by over 0.1 eV. This record's values include no such further random structures.", "At a charge of −2 and −3, the stage with random starts replaced the search's earlier state, for a gain of under 0.5 eV. That earlier state may not have gone on to any larger supercell or hybrid, where it could be the lower. ", "To scale any error here, 0.1 eV is 1.6% of this crystal's gap in HSE06. The tests and other runs of ours that the methods' notes cite mostly used earlier builds of the programs."], "on r²SCAN": ["Aligned by the mean electrostatic potential, HSE06's valence-band top lies 0.71 eV below r²SCAN's, and its conduction-band bottom 0.09 eV above r²SCAN's, whose gap is 5.33 eV with the supercell's settings. Unless it is said below, a deep level stays put while those edges move, so its depth changes by that edge's shift.", "With r²SCAN, VASP also relaxed the states that are stable or nearly so in a larger supercell, of 168 atoms whose images lie 13.4 Å apart, and corrected them likewise. That changed their energies by +0.05 eV at +4, 0.00 eV at +3, −0.04 eV at +2, −0.04 eV at +1, +0.02 eV at 0, 0.00 eV at −1, +0.16 eV at −2, +0.11 eV at −3, +0.11 eV at −4 and +0.09 eV at −5. The results include those changes, while the structures and the relaxation that follows a capture are the first cell's. Any other charge takes the change of the nearest one that was repeated, or of that one's earlier structure where the larger cell chose another. Counting from the valence-band top, and with the structures that the larger cell chose, the first cell alone gave (+4/+3) at 0.08 eV; (+3/+2) at 2.22 eV; (+2/+1) at 2.78 eV; (+1/−2) at 4.44 eV; (−2/−3) at 5.30 eV; (−3/−4) at 5.55 eV. A still larger cell might move (−1/−2) by up to as much again, either way.", "The level (+1/−1) takes more than one electron at once (negative U), and there the charge 0 lies 0.40 eV higher.", "At a charge of +3, with two unpaired electrons and 90% of the atoms' spin on one Ta, it has 8 N at 2.35 to 2.86 Å. At a charge of +2, with one unpaired electron and 91% of the atoms' spin on one Ta, it has 8 N at 2.34 to 2.65 Å. At a charge of +4, with one unpaired electron and 88% of the atoms' spin on one Ta, it has 7 N at 2.21 to 2.60 Å. At a charge of +1, it has 8 N at 2.38 to 2.75 Å and 6 Si at 2.89 Å. At a charge of −1, it has 4 N at 2.00 to 2.19 Å and 1 Si at 2.32 Å, and one Si atom has moved 2.4 Å away from it.", "At a charge of −5 it or the atoms near it can rearrange, but the best such structure that was found misses being stable by 0.08 eV where it comes nearest: it has 4 N at 2.08 to 2.27 Å and 2 Si at 2.36 to 2.48 Å, and one Si atom has moved 2.6 Å away from it.", "From its element at 0 K, whatever else that would form, it costs 0.80 eV less.", "At a charge of +2 the defect can capture an electron from the conduction-band bottom, which frees 3.35 eV. The atoms then move, by 1.4 amu^½ Å in mass-weighted distance, and give 0.53 eV to phonons, so the emission peaks at 2.82 eV. Of that relaxation, 0.22 eV is the correction for the cell's size, mostly for the ions' polarisation beyond it. The motion and its forces are only those within the cell. By the forces that set off that motion, the phonons' mean energy is 82 meV, and so the Huang–Rhys factor is 6.5. That makes the band 0.49 eV wide at half its height in the cold, and 0.51 eV at 300 K. The two states' parabolas cross 3.8 eV up, which is the classical barrier to capture without light. Any error in HSE06's gap passes into these energies. Stiff modes rule the phonons' mean energy, so the Huang–Rhys factor is a lower bound. This isn't the light of a transition within Ta's own d or f shells, which wasn't calculated. The electron is taken from its band's edge, though by this method it first traps itself in this crystal, by 0.35 eV, which would lower the zero-phonon line by as much. In our tests of an earlier version of this method in GaN, emission peaks were 0.15 to 0.9 eV too low, or 4 to 26% of its gap.", "Where Ta has a partly filled d or f shell, its levels are less sure, since r²SCAN misplaces such a shell. That near the valence-band top, and at so high a charge, (+4/+3) may not lie in the gap at all, given the error of the correction for the cell's size.", "N₂ is taken as no richer than at 1000 K and 1 bar, and all else is at 0 K. With the Fermi level less than 0.54 eV above the valence-band top its energy is below zero, so it would form until it had pushed the Fermi level back.", "At a charge of +5, where it isn't stable, the last carriers may be the band's own, which only so small a cell holds near the defect. The size correction reaches 7.0 eV in the first supercell, so the energy at a charge of +5, +4, +3, −4 and −5 is less sure. The level (+4/+3) lies inside r²SCAN's own valence band, and would leave the gap if it moved with that edge to HSE06's. By this method, the last hole at a charge of +4 is bound hardly more deeply, if at all, than one that traps itself in the perfect crystal, which gains perhaps 0.29 eV with its self-interaction avoided. So it may belong or pass to the host, and that charge may not be stable. Its structure at a charge of −2, −3 and −4 isn't described here, and may differ by bonds that are broken or made. HSE06 often makes so wide a gap too narrow, by a few tenths of an eV or, in the widest, by over 2 eV, so levels may lie further from one edge or both than is given, and one just inside the true gap may be missed. The edges' error also passes into the formation energies of charged states, and of those with a shallow or localised carrier.", "The search was cut short on the side of more negative charges, so one that isn't counted may be stable near the conduction band.", "The chemical potentials rest on energies at 0 K in r²SCAN, by our DFT code, of the elements, the host and any competing phases, each relaxed within its symmetry and searched for lower magnetic states in small cells. Those phases were picked from lists of known and predicted crystals by earlier calculations and learned potentials' estimates, so one may have been missed. Unmeasured cells that seem to be only the host with a little of the guest weren't counted.", "At a charge of −1, −2, −3 and −4 it has in effect taken one Si's site in the first supercell, so the atom without a site is the host's."], "on HSE06": ["Our DFT code then relaxed the perfect cell and 16 of the defect's structures in HSE06, on the same lattice. The perfect cell's atoms moved by up to 0.01 Å, which gained 0.01 eV, and the defect's structures were given the same moves beforehand. The valence-band top and the gap of 6.13 eV are HSE06's by our DFT code for the crystal's own cell, whose atoms were relaxed likewise, but on a k-mesh and with its symmetry kept. That hardly changed the gap.", "At each structure's end our DFT code searched for a lower electronic state, with the net spin free. The atoms were held in that search, so it can miss a state that is lower only once they have moved. For the states that count it found none more than 0.03 eV lower.", "Last, this hybrid relaxed the defect straight from each supplied structure. At −1, −2, −3, −4 and −5 that gave the state that counts, whose gain on relaxing is from there.", "With r²SCAN, VASP also relaxed the states that are stable or nearly so in a larger supercell, of 168 atoms whose images lie 13.4 Å apart, and corrected them likewise. That changed their energies by +0.05 eV at +4, 0.00 eV at +3, −0.04 eV at +2, −0.04 eV at +1, +0.02 eV at 0, 0.00 eV at −1, +0.16 eV at −2, +0.11 eV at −3, +0.11 eV at −4 and +0.09 eV at −5. HSE06 wasn't run in that cell, and its energies at those charges are given the same changes. A still larger cell might move a level by up to as much again, either way. Any other charge takes the change of the nearest one that was repeated, or of that one's earlier structure where the larger cell chose another.", "As the Fermi level rises through the gap, the defect's charge goes from +3 to +2, then +1, then −2, then −3, then −4, then −5. (+3/+2) lies 2.04 eV above the valence-band top and 4.09 eV below the conduction-band bottom. (+2/+1) lies 2.73 eV above the valence-band top and 3.40 eV below the conduction-band bottom. (+1/−2) lies 4.45 eV above the valence-band top and 1.68 eV below the conduction-band bottom. It takes more than one electron at once (negative U), and there the charge 0 lies 0.48 eV higher and −1 lies 0.02 eV higher. (−2/−3) lies 5.17 eV above the valence-band top and 0.96 eV below the conduction-band bottom. (−3/−4) lies 5.45 eV above the valence-band top and 0.69 eV below the conduction-band bottom. (−4/−5) lies 6.07 eV above the valence-band top and 0.07 eV below the conduction-band bottom.", "Counting from the valence-band top, the study from r²SCAN's energies, in the same gap, has (+4/+3) at 0.03 eV; (+3/+2) at 2.18 eV; (+2/+1) at 2.79 eV; (+1/−1) at 4.50 eV; (−1/−2) at 4.53 eV; (−2/−3) at 5.25 eV; (−3/−4) at 5.55 eV.", "At a charge of +3, with two unpaired electrons and 75% of the atoms' spin on one Ta, it has 8 N at 2.32 to 2.82 Å. At a charge of +2, with one unpaired electron and 72% of the atoms' spin on one Ta, it has 8 N at 2.32 to 2.65 Å. At a charge of +1, it has 8 N at 2.36 to 2.75 Å. At a charge of −2, with one unpaired electron and 57% of the atoms' spin on one Ta, it has 4 N at 1.95 to 2.08 Å, and one Si atom has moved 2.8 Å away from it. At a charge of −3, it has 4 N at 2.08 to 2.13 Å and 1 Si at 2.31 Å, and one Si atom has moved 2.5 Å away from it.", "At a charge of −1 it can rearrange, but the best such structure that was found misses being stable by 0.02 eV where it comes nearest: it has 4 N at 1.99 to 2.18 Å and 1 Si at 2.32 Å, and one Si atom has moved 2.4 Å away from it.", "The defect's own relaxation in HSE06 gained 0.03 eV at +5, 0.02 eV at +4, 0.02 eV at +3, 0.02 eV at +2, 0.01 eV at +1, 0.02 eV at 0, 0.02 eV at −1, 0.01 eV at −2, 0.01 eV at −3, 0.01 eV at −4 and 0.01 eV at −5.", "At a charge of +2 the defect can capture an electron from the conduction-band bottom, which frees 3.40 eV. The atoms then move, by 1.4 amu^½ Å in mass-weighted distance, and give 0.56 eV to phonons, so the emission peaks at 2.84 eV. Of that relaxation, 0.22 eV is the correction for the cell's size, mostly for the ions' polarisation beyond it. The motion and its forces are only those within the cell. By the forces that set off that motion, the phonons' mean energy is 84 meV, and so the Huang–Rhys factor is 6.7. That makes the band 0.51 eV wide at half its height in the cold, and 0.53 eV at 300 K. The two states' parabolas cross 3.6 eV up, which is the classical barrier to capture without light. Any error in HSE06's gap passes into these energies. Stiff modes rule the phonons' mean energy, so the Huang–Rhys factor is a lower bound. This isn't the light of a transition within Ta's own d or f shells, which wasn't calculated. This hybrid's light, as it's calculated here, wasn't checked against measurement.", "Where Ta has a partly filled d or f shell, its levels are less sure, since its starting structures and spins come mostly from semilocal functionals, and a hybrid too can misplace such a shell. That near the conduction-band bottom, and at so high a charge, (−4/−5) may not lie in the gap at all, given the error of the correction for the cell's size. At a charge of −5 the correction for the cell's size is 4.6 eV. It takes the charge as a point, and hasn't been tested here at so high a charge, so what rests on that state is less sure than usual. The study stops at a charge of −5, though the defect may have room for more electrons. So a level may be missing where the Fermi level is high.", "In the study in r²SCAN, the last electron at a charge of −5 is bound hardly more deeply, if at all, than one that traps itself in the perfect crystal, which gains 0.35 eV with its self-interaction avoided. So it may belong or pass to the host, and that charge may not be stable. HSE06 often makes so wide a gap too narrow, by a few tenths of an eV or, in the widest, by over 2 eV, so levels may lie further from one edge or both than is given, and one just inside the true gap may be missed.", "At a charge of −2, −3, −4 and −5 it has in effect taken one Si's site in the first supercell, so the atom without a site is the host's."], "on DD-RSH-CAM": ["Our DFT code then relaxed the perfect cell and 16 of the defect's structures in DD-RSH-CAM, on the same lattice. The perfect cell's atoms moved by up to 0.02 Å, which gained 0.04 eV, and the defect's structures were given the same moves beforehand. The valence-band top and the gap of 7.26 eV are DD-RSH-CAM's by our DFT code for the crystal's own cell, whose atoms were relaxed likewise, but on a k-mesh and with its symmetry kept. That widened the gap by 0.02 eV. DD-RSH-CAM's share of exact exchange falls from 100% at short range to 25% at long range, which is the inverse of the crystal's electronic permittivity, and is half way between at 0.3 Å.", "At each structure's end our DFT code searched for a lower electronic state, with the net spin free. The atoms were held in that search, so it can miss a state that is lower only once they have moved. For the states that count it found none more than 0.03 eV lower.", "Last, this hybrid relaxed the defect straight from each supplied structure. At −1, −2, −3, −4 and −5 that gave the state that counts, whose gain on relaxing is from there.", "With r²SCAN, VASP also relaxed the states that are stable or nearly so in a larger supercell, of 168 atoms whose images lie 13.4 Å apart, and corrected them likewise. That changed their energies by +0.05 eV at +4, 0.00 eV at +3, −0.04 eV at +2, −0.04 eV at +1, +0.02 eV at 0, 0.00 eV at −1, +0.16 eV at −2, +0.11 eV at −3, +0.11 eV at −4 and +0.09 eV at −5. DD-RSH-CAM wasn't run in that cell, and its energies at those charges are given the same changes. A still larger cell might move a level by up to as much again, either way. Any other charge takes the change of the nearest one that was repeated, or of that one's earlier structure where the larger cell chose another.", "As the Fermi level rises through the gap, the defect's charge goes from +4 to +3, then +2, then +1, then −2, then −3, then −4, then −5. (+4/+3) lies 0.37 eV above the valence-band top and 6.89 eV below the conduction-band bottom. (+3/+2) lies 2.71 eV above the valence-band top and 4.55 eV below the conduction-band bottom. (+2/+1) lies 3.42 eV above the valence-band top and 3.84 eV below the conduction-band bottom. (+1/−2) lies 5.17 eV above the valence-band top and 2.09 eV below the conduction-band bottom. It takes more than one electron at once (negative U), and there the charge 0 lies 0.50 eV higher and −1 lies 0.07 eV higher. (−2/−3) lies 6.03 eV above the valence-band top and 1.23 eV below the conduction-band bottom. (−3/−4) lies 6.09 eV above the valence-band top and 1.17 eV below the conduction-band bottom. (−4/−5) lies 6.85 eV above the valence-band top and 0.42 eV below the conduction-band bottom.", "Counting from the valence-band top, the study from r²SCAN's energies, in HSE06's gap of 6.1 eV, has (+4/+3) at 0.03 eV; (+3/+2) at 2.18 eV; (+2/+1) at 2.79 eV; (+1/−1) at 4.50 eV; (−1/−2) at 4.53 eV; (−2/−3) at 5.25 eV; (−3/−4) at 5.55 eV. That puts (+4/+3) 6.10 eV, (+3/+2) 3.95 eV, (+2/+1) 3.35 eV, (+1/−1) 1.64 eV, (−1/−2) 1.60 eV, (−2/−3) 0.88 eV and (−3/−4) 0.58 eV below HSE06's conduction-band bottom.", "At a charge of +3, with two unpaired electrons and 76% of the atoms' spin on one Ta, it has 8 N at 2.32 to 2.80 Å. At a charge of +4, with one unpaired electron and 79% of the atoms' spin on one Ta, it has 7 N at 2.20 to 2.60 Å. At a charge of +2, with one unpaired electron and 74% of the atoms' spin on one Ta, it has 8 N at 2.32 to 2.66 Å. At a charge of +1, it has 8 N at 2.36 to 2.77 Å. At a charge of −2, with one unpaired electron and 60% of the atoms' spin on one Ta, it has 4 N at 1.95 to 2.08 Å, and one Si atom has moved 2.8 Å away from it.", "At a charge of −1 it can rearrange, but the best such structure that was found misses being stable by 0.07 eV where it comes nearest: it has 4 N at 1.99 to 2.19 Å and 1 Si at 2.31 Å, and one Si atom has moved 2.4 Å away from it.", "The defect's own relaxation in DD-RSH-CAM gained 0.05 eV at +5, 0.03 eV at +4, 0.03 eV at +3, 0.02 eV at +2, 0.02 eV at +1, 0.03 eV at 0, 0.03 eV at −1, 0.03 eV at −2, 0.02 eV at −3, 0.04 eV at −4 and 0.03 eV at −5.", "At a charge of +2 the defect can capture an electron from the conduction-band bottom, which frees 3.84 eV. The atoms then move, by 1.3 amu^½ Å in mass-weighted distance, and give 0.58 eV to phonons, so the emission peaks at 3.26 eV. Of that relaxation, 0.22 eV is the correction for the cell's size, mostly for the ions' polarisation beyond it. The motion and its forces are only those within the cell. By the forces that set off that motion, the phonons' mean energy is 86 meV, and so the Huang–Rhys factor is 6.7. That makes the band 0.52 eV wide at half its height in the cold, and 0.54 eV at 300 K. The two states' parabolas cross 4.6 eV up, which is the classical barrier to capture without light. Any error in DD-RSH-CAM's gap passes into these energies. Stiff modes rule the phonons' mean energy, so the Huang–Rhys factor is a lower bound. This isn't the light of a transition within Ta's own d or f shells, which wasn't calculated. This hybrid's light, as it's calculated here, wasn't checked against measurement.", "Where Ta has a partly filled d or f shell, its levels are less sure, since its starting structures and spins come mostly from semilocal functionals, and a hybrid too can misplace such a shell. At a charge of −5 the correction for the cell's size is 4.7 eV. It takes the charge as a point, and hasn't been tested here at so high a charge, so what rests on that state is less sure than usual. The study stops at a charge of −5, though the defect may have room for more electrons. So a level may be missing where the Fermi level is high.", "The charge −3 is stable by only 0.03 eV, which is within this method's error, so it may not be stable at all. In the study in r²SCAN, the last hole at a charge of +4 is bound hardly more deeply, if at all, than one that traps itself in the perfect crystal, which gains perhaps 0.29 eV with its self-interaction avoided. So it may belong or pass to the host, and that charge may not be stable. In the study in r²SCAN, the last electron at a charge of −5 is bound hardly more deeply, if at all, than one that traps itself in the perfect crystal, which gains 0.35 eV with its self-interaction avoided. So it may belong or pass to the host, and that charge may not be stable.", "At a charge of −2, −3, −4 and −5 it has in effect taken one Si's site in the first supercell, so the atom without a site is the host's."]}, "run_times": ["HSE06 single point, with a search for lower states, in our DFT code, 2 runs (84 to 85 atoms): 182 to 251 s each on 8 vCPUs (AMD EPYC, Intel Xeon).", "HSE06 relaxation, with a search for lower states, in our DFT code, 12 runs (84 to 85 atoms): 106 to 993 s each on 8 vCPUs (AMD EPYC, Intel Xeon).", "HSE06 band edges of the host in our DFT code (28 atoms): 16 s on 16 vCPUs (AMD EPYC).", "HSE06 relaxation of the host's own cell in our DFT code (28 atoms): 45 s on 8 vCPUs (AMD EPYC).", "HSE06 band edges of the host in our DFT code (28 atoms): 135 s on 8 vCPUs (Intel Xeon).", "DD-RSH-CAM single point, with a search for lower states, in our DFT code, 2 runs (84 to 85 atoms): 156 to 237 s each on 8 vCPUs (AMD EPYC).", "DD-RSH-CAM relaxation, with a search for lower states, in our DFT code, 12 runs (84 to 85 atoms): 117 to 2,043 s each on 8 vCPUs (AMD EPYC, Intel Xeon).", "DD-RSH-CAM band edges of the host in our DFT code (28 atoms): 34 s on 16 vCPUs (AMD EPYC).", "DD-RSH-CAM relaxation of the host's own cell in our DFT code (28 atoms): 90 s on 8 vCPUs (AMD EPYC).", "DD-RSH-CAM band edges of the host in our DFT code (28 atoms): 92 s on 8 vCPUs (AMD EPYC).", "HSE06 relaxation, with a search for lower states, in our DFT code, 5 runs (85 atoms): 15 to 22 s each on one H100.", "DD-RSH-CAM relaxation, with a search for lower states, in our DFT code, 5 runs (85 atoms): 24 to 35 s each on one H100.", "HSE06 single point of a reference in our DFT code (1 atoms): 34 s on 8 vCPUs (AMD EPYC).", "r²SCAN single point, with a search for lower states, in our DFT code, 9 runs (84 to 85 atoms): 33 to 159 s each on 8 vCPUs (AMD EPYC, AMD EPYC 9755, Intel Xeon).", "r²SCAN single point of a reference in our DFT code (1 atoms): 5 s on 8 vCPUs (AMD EPYC).", "G₀W₀ of the host in our DFT code (28 atoms): 11 s on 16 vCPUs (AMD EPYC).", "G₀W₀ of a doped supercell in our DFT code, 3 runs (85 atoms): 54 to 256 s each on 16 vCPUs (AMD EPYC, AMD EPYC 9755)."]}